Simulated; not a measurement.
{"material": "amorphous Si₆₁K₃₀Mg₉ oxide", "nominal_atomic_percent": {"K": 12.2, "Mg": 3.66, "O": 59.35, "Si": 24.8}, "how_its_cells_were_made": "The learned potential PET-MAD-S 1.6 cooled 6 melts of about 99 atoms (starting temperature 3300 to 4200 K) at 74 to 93 K/ps, with its pressure corrected to DFT's, to 45% of their starting temperature, and then to 300 K in a few ps. VASP, in r²SCAN+rVV10 without spin, then relaxed each glass's atoms and volume at 0 K. Springs kept the hot anions from pairing. So fast a quench leaves more disorder than a real glass has, and the composition may really crystallise or unmix.", "cell": "Number 5 of 6. One cell's values scatter about the glass's.", "atoms_in_the_cell": {"K": 12, "Mg": 3, "O": 59, "Si": 25}, "structure": {"method": "A learned potential's quench, last relaxed in r²SCAN+rVV10 by our DFT code.", "cubic_cell_side_angstrom": 11.575, "positions_angstrom": {"K": [[6.09, 8.71, 3.62], [5.34, 5.14, 6.11], [8.77, 2.76, 0.82], [4.48, 2.76, 11.11], [8.53, 0.5, 8.25], [0.25, 0.43, 3.33], [2.16, 7.42, 4.39], [0.34, 10.5, 7.12], [5.13, 1.29, 7.9], [8.57, 8.17, 9.33], [0.96, 8.39, 0.79], [5.04, 6.22, 9.23]], "Mg": [[0.67, 11.31, 11.3], [5.22, 4.8, 2.19], [0.52, 5.73, 9.94]], "O": [[3.0, 0.22, 5.9], [2.25, 6.17, 10.61], [4.27, 3.81, 8.68], [3.59, 10.74, 3.42], [1.88, 11.09, 1.31], [10.34, 9.47, 2.86], [7.53, 11.3, 3.9], [2.58, 2.37, 7.33], [5.83, 3.04, 1.78], [11.36, 3.81, 10.04], [8.67, 7.39, 3.53], [9.97, 2.57, 5.18], [3.66, 7.6, 0.86], [9.49, 6.27, 6.3], [10.79, 6.5, 11.23], [2.82, 2.52, 4.73], [4.32, 5.14, 0.49], [0.63, 1.5, 5.88], [8.11, 9.9, 1.59], [8.77, 5.8, 1.43], [7.67, 2.4, 4.19], [6.97, 10.47, 9.31], [1.35, 3.93, 3.25], [5.47, 1.27, 3.87], [8.88, 2.62, 9.85], [5.26, 8.92, 7.93], [10.94, 7.85, 4.84], [8.11, 4.09, 6.28], [2.32, 5.0, 5.53], [3.97, 9.4, 5.6], [1.47, 11.11, 9.52], [6.86, 0.86, 6.24], [4.25, 10.85, 9.38], [11.07, 4.6, 1.52], [3.95, 4.69, 3.6], [4.09, 1.03, 1.65], [10.92, 7.04, 2.29], [1.92, 5.86, 1.6], [1.73, 4.75, 8.17], [3.71, 7.06, 6.81], [4.35, 10.07, 1.06], [5.32, 8.72, 10.55], [0.53, 6.63, 6.79], [1.58, 3.48, 0.56], [2.76, 9.18, 10.63], [1.45, 9.99, 4.76], [10.69, 10.15, 0.28], [6.71, 0.66, 1.59], [2.67, 9.33, 7.93], [7.34, 6.04, 7.94], [6.57, 5.95, 2.99], [0.04, 1.51, 11.3], [9.71, 4.78, 8.37], [10.37, 8.54, 7.44], [2.1, 2.69, 9.82], [0.08, 4.12, 6.23], [10.62, 2.35, 7.85], [8.85, 4.68, 3.79], [9.41, 0.25, 2.03]], "Si": [[0.84, 2.77, 10.85], [2.75, 3.47, 8.53], [8.64, 3.48, 4.87], [5.57, 9.81, 9.28], [10.36, 6.02, 1.11], [8.58, 5.35, 7.29], [9.75, 10.25, 1.53], [4.07, 8.9, 11.56], [5.5, 1.59, 2.28], [10.65, 7.39, 6.42], [7.83, 11.36, 2.31], [8.14, 5.92, 2.96], [10.19, 7.95, 3.44], [6.87, 1.05, 4.71], [10.02, 3.34, 9.09], [2.93, 10.47, 4.9], [1.2, 5.18, 6.68], [2.67, 4.05, 4.22], [1.1, 4.46, 1.75], [3.07, 6.1, 0.4], [2.73, 10.19, 9.33], [11.1, 2.64, 6.33], [3.38, 11.14, 1.85], [3.89, 8.59, 7.06], [2.27, 1.65, 5.95]]}}, "density": {"method": "The volume that VASP's r²SCAN+rVV10 gave after the learned potential's quench.", "known_error": "It was 4% from the measured density (root mean square) in 45 oxide glasses and dense films.", "g_per_cm3": 2.34}, "thermal_conductivity": {"method": "Calculated by the harmonic theory of Allen and Feldman, in r²SCAN+rVV10 without spin, by our plane-wave PAW DFT code. That relaxed the cell's atoms again at its volume, to 0.003 eV/Å, and found its force constants by perturbation theory, at 500 eV and Γ. They were interpolated to 4×4×4 wavevectors, with the long-ranged forces of the Born charges. A mode's diffusivity sums its couplings to the others by the heat flux, and we gave that sum's delta function a Gaussian's standard deviation of 1.3 meV, which is four spacings of the lower half of the modes. The modes have Bose–Einstein statistics, and the structure is frozen at every temperature. Anharmonicity, the long free paths of sound waves, any electrons' heat and a film's interfaces are left out.", "known_error": "It usually reads low, and it failed its check on films. For about 55 bulk oxide glasses at room temperature, it gave a median 0.8 of the measured value, and 0.65 to 1.1 for eight in ten. About a quarter of those were measured as diffusivities, which we multiplied by our own heat capacities. For 19 oxide and nitride films the median was 0.8 too, but that range was 0.5 to 1.6, and it predicted the changes between one laboratory's films no better than assuming none. In–Zn and In–Ga–Zn oxides read 0.45 to 0.75, and no oxide of Hf or Zr could be checked. Other temperatures are nearly unchecked, and the cold values can be much lower still, as Si₃N₄'s was at 100 K.", "at_300_k_w_per_m_k": 0.611, "along_x_y_and_z_at_300_k_w_per_m_k": [0.55, 0.573, 0.709], "by_temperature_w_per_m_k": {"100 K": 0.353, "150 K": 0.456, "200 K": 0.524, "250 K": 0.574, "300 K": 0.611, "400 K": 0.663, "500 K": 0.696, "600 K": 0.718}}, "dielectric_response": {"method": "Perturbation theory in r²SCAN+rVV10 by our DFT code, on a shifted 2×2×2 mesh, with the ions' part from the harmonic modes at Γ. One soft mode can dominate that part in a cell.", "known_error": "These weren't themselves checked against measurements. In 356 oxide cells both constants were a median 2% above those of a method in VASP, whose static constant erred by about 25% against measured oxides. That one was 1.6 to 1.8 times too high for five of nine films with much La or Zr, and only 0.4 to 0.6 of the four highest measured constants, those of Nb₂O₅, SrTa₂O₆, LaLuO₃ and a bismuth borate.", "electronic_dielectric_constant": 2.22, "static_dielectric_constant": 6.57, "mean_born_charges_e": {"K": 1.17, "Mg": 1.97, "O": -1.59, "Si": 2.96}}, "run_times": ["r²SCAN+rVV10 relaxation, perturbation theory with a field and Allen–Feldman sums in our DFT code (99 atoms): 472 s on 16 vCPUs (AMD EPYC)."]}